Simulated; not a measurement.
{"material": "amorphous SiO₂/largely crystalline HfO₂ with an oxide layer of 75% Sc and 25% C", "family": "dipole layers between amorphous silica and largely crystalline hafnia", "design": {"dopant": "Sc", "codopant": "C", "share": 25}, "added_cations_1e14_per_cm2": {"C": 1.81, "Sc": 5.44}, "method": "Learned potentials made this structure. NEP89 quenched the two films, and PET-MAD relaxed them, and then, with every mass set to 25 u, melted the middle of the stack at 5000 K, held it at 3200 K for 4.5 ps, cooled it to 1400 K in 9 ps and then to 100 K, and relaxed it. r²SCAN at 500 eV (PAW, Γ point, dipole correction) then relaxed it for up to 12 steps, towards 0.12 eV/Å. Atoms tagged 0 stayed where the potentials put them, and those tagged 2 moved as one body. The undoped stacks' and crystalline oxides' values were calculated beforehand in the DFT code, with the same PAW files. A threshold shift is the vacuum step of a blank, which is the same stack with a layer of HfO₂, less this stack's. In trials with C alone, no chain of bonds joined the silica to the hafnia in 12 of 16 cells. The shift of such a cell is that of two separate faces with the oxide between them, and not of a bonded gate stack. About half of the carbon was free CO₂.", "check_against_measurements": "This method missed its check: for six elements, differences between mean shifts were 0.32 V off, where 0.25 was allowed and predicting no change gives 0.44. That supports a large change's direction, and not its size. The other quantities are unchecked. No measured shift was compared for C. Measured with Sc alone, in other stacks: −0.05 V for a whole film of its oxide, with fixed charge taken out (Adachi et al., ECS Transactions 11(4), 157, 2007).", "limits": "There is no silicon channel, gate metal or fixed charge, and the layer was put at the interface by hand. The potentials have no explicit long-range electrostatics. PET-MAD's energies favour large dipoles more than r²SCAN's do, so it probably exaggerates differences between layers. The slab's free faces can set its gap. The melt's height is fixed by an assumed volume for each oxide, which the added thickness mostly repeats.", "note": "This is one small glass. Its step scatters from glass to glass by 0.6 to 1.2 V, depending on the layer, so only the mean of many is a prediction. A state's shares are as the DFT code divides it among the atoms, and another division would give other shares.", "zero_of_the_shifts": "The blank only adds HfO₂ to HfO₂, which should shift nothing, yet its vacuum step lies 0.26 ± 0.05 V from that of the stack with no layer, for an unknown cause. So the zero of these shifts is unsure by about that much, and those from the blank were mostly more negative than the measured ones. This layer's mean shift is negative from the blank and positive from the stack with no layer, so the calculation doesn't show which way it moves a threshold.", "threshold_shift_of_all_cells_V": {"mean": -0.112, "standard_error": 0.085, "cells": 128, "mean_from_the_stack_with_no_layer": 0.152}, "r2SCAN": {"vacuum_step_hafnia_less_silica_eV": -0.651, "slab_gap_eV": 4.13, "highest_filled_state_shares": {"O": 0.96, "Si": 0.0, "Hf": 0.04, "Sc": 0.0, "C": 0.0}, "lowest_empty_state_shares": {"O": 0.3, "Si": 0.01, "Hf": 0.2, "Sc": 0.47, "C": 0.02}, "threshold_shift_V": -0.972, "largest_force_left_eV_per_angstrom": 0.144, "dopants": {"C": {"effective_coordination_number": 2.75, "oxygen_bond_angstrom": 1.274, "share_of_its_oxygens_on_Si": 0.5, "share_of_its_oxygens_on_Hf": 0.33}, "Sc": {"effective_coordination_number": 4.57, "oxygen_bond_angstrom": 2.061, "share_of_its_oxygens_on_Si": 0.41, "share_of_its_oxygens_on_Hf": 0.68}}, "Si_O_Si_bridges": 40, "oxygens_on_one_Si": 16, "O_O_bonds": 0}, "structure_from_the_learned_potentials": {"cell_angstrom": [10.5, 10.5, 29.0], "elements": "O Si O Si O O O Si Si Si Si O O O O O O O Si O O O O O O O O Si Si O O O Si Si Si Si O O O O O Si O Si Si O O Si O O O Si Si Si O O Si O O O O O O O O O O Si Si O O Si O O O O Hf O Hf O Hf O O O O O O O Hf O O O O Hf O Hf Hf Hf Hf Hf O O O O O O O O Hf Hf O O O O O O O O Hf Hf O O Hf O Hf O O Hf O Hf O Hf O O Hf O Hf O Hf Hf O Hf O O Sc O Sc O O Sc C O O Sc O O O C O O O O Sc O Sc", "tags": "111000110111011110001100110111010010110011110001111000000001000001000001122112111111121221121221221122221211112111222112122222222112112122121122111111111111111111111", "positions_angstrom": [[8.687, 4.39, 11.83], [5.156, 2.029, 11.216], [6.313, 2.286, 10.036], [8.991, 2.382, 6.368], [5.299, 9.043, 7.267], [9.316, 6.219, 5.282], [2.341, 0.216, 13.173], [8.976, 0.717, 11.604], [4.609, 7.704, 7.85], [2.244, 5.095, 11.46], [7.848, 5.451, 15.319], [1.965, 0.114, 10.493], [9.418, 9.768, 7.63], [0.032, 0.987, 11.976], [6.963, 5.689, 9.806], [3.148, 4.431, 12.572], [4.435, 5.099, 9.483], [3.86, 3.095, 8.156], [1.38, 1.75, 6.727], [6.755, 5.609, 5.275], [4.206, 1.263, 14.923], [4.926, 7.621, 9.434], [10.026, 8.776, 5.281], [5.055, 3.831, 6.016], [4.019, 8.259, 12.481], [8.64, 1.194, 10.088], [8.08, 2.36, 7.722], [5.453, 6.189, 10.028], [9.708, 5.51, 11.361], [9.313, 7.031, 11.832], [10.437, 7.407, 7.48], [8.064, 1.422, 12.76], [5.292, 5.45, 5.948], [2.692, 6.386, 6.299], [2.798, 1.061, 9.484], [8.342, 5.941, 8.908], [5.094, 6.477, 11.662], [9.645, 5.499, 9.727], [0.071, 2.704, 6.641], [8.96, 0.892, 5.664], [2.11, 4.443, 9.952], [1.324, 10.465, 11.977], [0.708, 5.268, 11.887], [9.859, 8.495, 11.45], [9.948, 10.167, 6.132], [8.339, 5.241, 7.467], [8.464, 3.611, 5.449], [7.436, 1.582, 9.055], [8.699, 9.605, 11.757], [0.697, 8.964, 12.221], [5.595, 3.211, 12.325], [4.161, 2.634, 6.634], [5.199, 0.071, 7.782], [8.218, 5.172, 5.848], [0.951, 0.298, 6.129], [2.693, 2.35, 5.962], [10.4, 7.28, 5.849], [2.547, 5.174, 7.392], [3.906, 0.121, 8.761], [10.305, 8.617, 9.888], [8.208, 7.57, 8.749], [5.4, 6.366, 7.315], [3.919, 6.022, 5.265], [6.625, 0.3, 8.49], [1.715, 1.569, 8.291], [3.666, 2.077, 10.484], [4.995, 1.237, 6.656], [9.597, 8.398, 8.48], [3.162, 4.442, 8.72], [3.12, 7.67, 7.193], [1.366, 6.71, 5.448], [3.776, 2.11, 16.23], [7.146, 1.772, 15.753], [1.77, 9.666, 23.731], [1.771, 6.168, 23.735], [10.245, 1.298, 17.814], [1.16, 6.156, 18.386], [1.768, 2.666, 23.731], [4.363, 7.978, 19.545], [0.026, 6.895, 14.721], [9.37, 0.753, 19.59], [2.484, 7.548, 19.072], [10.056, 7.525, 17.843], [5.037, 6.156, 20.098], [5.329, 9.688, 20.1], [4.175, 4.419, 21.722], [4.693, 7.508, 17.405], [9.424, 4.424, 21.72], [2.92, 7.917, 23.307], [2.156, 6.703, 16.658], [0.042, 9.66, 20.095], [9.428, 7.916, 21.722], [5.196, 4.706, 17.902], [2.917, 0.917, 23.304], [6.695, 0.919, 21.918], [8.491, 2.669, 16.832], [0.334, 9.666, 22.202], [5.585, 6.168, 22.206], [4.329, 4.195, 19.575], [9.12, 7.975, 19.649], [9.421, 0.923, 21.719], [1.45, 4.419, 21.917], [9.461, 9.67, 23.67], [9.459, 2.671, 23.671], [9.799, 2.276, 15.408], [9.462, 6.168, 23.677], [4.656, 1.751, 17.535], [6.15, 9.503, 14.396], [4.256, 10.254, 13.68], [9.097, 4.454, 19.628], [6.699, 4.42, 21.916], [0.999, 9.339, 16.279], [2.938, 2.412, 19.572], [8.141, 6.197, 19.556], [4.171, 0.918, 21.721], [7.022, 6.168, 23.734], [4.212, 9.669, 23.679], [0.942, 4.848, 14.817], [9.809, 8.225, 15.984], [8.166, 0.919, 23.303], [0.092, 2.634, 20.112], [4.212, 6.166, 23.675], [8.171, 7.917, 23.305], [1.454, 7.918, 21.915], [2.917, 4.416, 23.305], [7.018, 2.67, 23.732], [6.702, 7.917, 21.917], [5.581, 2.669, 22.205], [7.02, 9.667, 23.732], [4.349, 0.972, 19.383], [2.609, 4.686, 18.376], [5.582, 9.667, 22.206], [5.48, 2.627, 20.088], [3.44, 9.865, 18.413], [0.332, 2.669, 22.202], [9.244, 5.117, 14.435], [8.169, 4.419, 23.305], [1.446, 0.918, 21.915], [3.895, 5.499, 16.722], [0.334, 6.169, 22.206], [9.118, 9.953, 15.399], [2.776, 8.654, 16.97], [4.177, 7.924, 21.724], [4.208, 2.668, 23.674], [7.561, 3.406, 12.958], [10.463, 4.429, 18.122], [7.599, 0.361, 14.528], [3.911, 3.691, 15.654], [8.254, 2.696, 18.925], [0.484, 0.891, 15.977], [10.497, 5.568, 14.681], [2.177, 1.908, 16.647], [3.805, 8.958, 15.31], [1.321, 2.815, 18.484], [2.85, 6.713, 11.386], [5.166, 0.663, 12.09], [0.153, 6.198, 20.124], [3.964, 7.204, 11.872], [7.706, 7.059, 15.614], [8.19, 9.673, 19.15], [6.783, 4.713, 14.299], [8.005, 4.58, 16.656], [4.645, 4.412, 13.838], [4.69, 6.162, 14.963], [5.588, 7.89, 15.506]]}, "structure_after_r2SCAN": {"cell_angstrom": [10.5, 10.5, 29.0], "elements": "O Si O Si O O O Si Si Si Si O O O O O O O Si O O O O O O O O Si Si O O O Si Si Si Si O O O O O Si O Si Si O O Si O O O Si Si Si O O Si O O O O O O O O O O Si Si O O Si O O O O Hf O Hf O Hf O O O O O O O Hf O O O O Hf O Hf Hf Hf Hf Hf O O O O O O O O Hf Hf O O O O O O O O Hf Hf O O Hf O Hf O O Hf O Hf O Hf O O Hf O Hf O Hf Hf O Hf O O Sc O Sc O O Sc C O O Sc O O O C O O O O Sc O Sc", "tags": "111000110111011110001100110111010010110011110001111000000001000001000001122112111111121221121221221122221211112111222112122222222112112122121122111111111111111111111", "positions_angstrom": [[8.786, 4.311, 11.845], [5.19, 2.055, 11.177], [6.278, 2.329, 9.942], [8.991, 2.382, 6.368], [5.299, 9.043, 7.267], [9.316, 6.219, 5.282], [2.168, 0.286, 13.142], [8.859, 0.685, 11.528], [4.609, 7.704, 7.85], [2.22, 5.105, 11.394], [7.67, 5.538, 15.291], [1.916, 0.137, 10.478], [9.418, 9.768, 7.63], [-0.1, 0.978, 11.958], [6.967, 5.684, 9.805], [3.136, 4.39, 12.441], [4.431, 5.092, 9.482], [3.86, 3.095, 8.156], [1.38, 1.75, 6.727], [6.755, 5.609, 5.275], [4.11, 1.338, 14.613], [4.933, 7.61, 9.428], [10.026, 8.776, 5.281], [5.055, 3.831, 6.016], [3.984, 8.305, 12.318], [8.628, 1.183, 10.013], [8.08, 2.36, 7.722], [5.458, 6.177, 10.024], [9.702, 5.497, 11.334], [9.229, 7.01, 11.777], [10.437, 7.407, 7.48], [7.893, 1.411, 12.595], [5.292, 5.45, 5.948], [2.692, 6.386, 6.299], [2.8, 1.072, 9.488], [8.342, 5.941, 8.908], [5.067, 6.465, 11.645], [9.644, 5.478, 9.705], [0.071, 2.704, 6.641], [8.96, 0.892, 5.664], [2.064, 4.451, 9.898], [1.203, 10.482, 11.926], [0.711, 5.355, 11.854], [9.789, 8.473, 11.409], [9.948, 10.167, 6.132], [8.339, 5.241, 7.467], [8.464, 3.611, 5.449], [7.413, 1.601, 9.026], [8.606, 9.569, 11.64], [0.597, 8.977, 12.212], [5.667, 3.16, 12.3], [4.161, 2.634, 6.634], [5.199, 0.071, 7.782], [8.218, 5.172, 5.848], [0.951, 0.298, 6.129], [2.693, 2.35, 5.962], [10.4, 7.28, 5.849], [2.547, 5.174, 7.392], [3.906, 0.121, 8.761], [10.324, 8.586, 9.876], [8.208, 7.57, 8.749], [5.4, 6.366, 7.315], [3.919, 6.022, 5.265], [6.625, 0.3, 8.49], [1.715, 1.569, 8.291], [3.661, 2.095, 10.471], [4.995, 1.237, 6.656], [9.597, 8.398, 8.48], [3.162, 4.442, 8.72], [3.12, 7.67, 7.193], [1.366, 6.71, 5.448], [3.47, 2.152, 15.85], [6.82, 1.724, 15.742], [1.423, 9.666, 23.322], [1.424, 6.168, 23.326], [9.848, 1.415, 17.279], [0.87, 6.174, 17.994], [1.422, 2.665, 23.322], [4.034, 7.982, 19.182], [-0.121, 6.967, 14.463], [9.08, 0.818, 19.197], [2.147, 7.556, 18.724], [9.799, 7.581, 17.452], [4.703, 6.158, 19.71], [5.026, 9.692, 19.694], [3.828, 4.418, 21.312], [4.383, 7.541, 17.108], [9.078, 4.424, 21.311], [2.574, 7.917, 22.897], [1.887, 6.78, 16.307], [-0.278, 9.692, 19.681], [9.082, 7.916, 21.313], [4.898, 4.739, 17.523], [2.571, 0.916, 22.894], [6.349, 0.919, 21.509], [8.194, 2.713, 16.623], [-0.012, 9.666, 21.792], [5.239, 6.168, 21.796], [4.014, 4.194, 19.176], [8.82, 8.058, 19.229], [9.075, 0.922, 21.31], [1.103, 4.418, 21.508], [9.115, 9.67, 23.26], [9.113, 2.67, 23.262], [9.233, 2.421, 14.837], [9.116, 6.168, 23.268], [4.252, 1.788, 17.204], [5.955, 9.512, 14.242], [4.118, 10.268, 13.459], [8.745, 4.606, 19.214], [6.353, 4.419, 21.506], [0.716, 9.49, 15.918], [2.611, 2.448, 19.211], [7.789, 6.312, 19.15], [3.825, 0.917, 21.312], [6.676, 6.167, 23.325], [3.866, 9.669, 23.27], [0.801, 4.917, 14.679], [9.559, 8.338, 15.631], [7.82, 0.918, 22.894], [-0.154, 2.529, 19.684], [3.866, 6.165, 23.265], [7.825, 7.917, 22.896], [1.108, 7.917, 21.506], [2.571, 4.415, 22.896], [6.672, 2.67, 23.323], [6.356, 7.916, 21.508], [5.235, 2.669, 21.796], [6.674, 9.666, 23.323], [4.004, 0.978, 19.038], [2.303, 4.696, 17.978], [5.236, 9.667, 21.797], [5.159, 2.632, 19.687], [3.051, 9.9, 18.111], [-0.014, 2.668, 21.793], [9.093, 5.174, 14.452], [7.823, 4.418, 22.896], [1.1, 0.917, 21.505], [3.599, 5.53, 16.35], [-0.012, 6.169, 21.796], [8.91, 10.071, 14.98], [2.456, 8.725, 16.632], [3.83, 7.923, 21.315], [3.862, 2.667, 23.264], [7.988, 3.368, 13.275], [10.173, 4.435, 17.752], [7.264, 0.451, 14.342], [3.641, 3.725, 15.327], [7.958, 2.706, 18.665], [0.1, 0.994, 15.437], [10.36, 5.653, 14.555], [1.836, 1.939, 16.144], [3.585, 8.995, 15.047], [1.037, 2.841, 18.075], [2.838, 6.709, 11.298], [5.163, 0.621, 11.947], [-0.207, 6.18, 19.706], [3.937, 7.21, 11.782], [7.538, 7.154, 15.448], [7.919, 9.73, 18.644], [6.732, 4.689, 14.262], [7.773, 4.688, 16.652], [4.692, 4.346, 13.626], [4.574, 6.182, 14.697], [5.361, 7.915, 15.315]]}, "run_times": ["melt and quench of 2 cells with the learned potential PET-MAD, 64 runs (165 atoms): 2,082 to 5,912 s each on 4 vCPUs (AMD EPYC, Intel Xeon).", "r²SCAN relaxation, 128 runs (165 atoms): 123 to 1,053 s each on 16 vCPUs (AMD EPYC, Intel Xeon).", "HSE06 single point, 4 runs (165 atoms): 531 to 640 s each on 16 vCPUs (AMD EPYC, Intel Xeon)."]}